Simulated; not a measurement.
{"formula": "SbOBr", "space_group": "C2/m", "property": "refractive index and optical absorption", "method": {"name": "r²SCAN+rVV10 by independent particles, moved to HSE06's gap, without excitons, local fields, phonons or spin–orbit coupling", "program": "dft", "known_error": "In our tests on 54 crystals with direct gaps over 1.2 eV, it missed the refractive index measured below the gap by 3% on average, while Abbe numbers were about a quarter too high, and absorption near the edge was often only half the measured."}, "notes": ["Local fields would lower the index and the absorption most for light polarised perpendicular to its chains. If p, d or f levels of Sb form a band edge, spin–orbit coupling mixes them, which can shrink the spread between polarisations.", "The onsets share the error of HSE06's gap. In our tests on 31 oxides and halides of Zn, Cd, Ga, In, Ge, Sn or Sb, HSE06's gap was nearly always narrower than the measured one, by 0.55 eV on average.", "Coordinates of k are in the reciprocal axes of the conventional cell.", "The remaining notes are on the crystal's structure and ground state.", "The gap in r²SCAN+rVV10 is typically 20 to 30% too narrow, by our tests."], "structure": {"cell": {"a": 11.114, "b": 4.126, "c": 6.519, "beta": 108.6}, "sites": [["Sb", "4i", 0.1892, 0, 0.288], ["O", "4i", 0.2661, 0, 0.6112], ["Br", "4i", 0.3991, 0, 0.1905]], "relaxed_in": "r²SCAN+rVV10", "starting_structure": "a calculated one from the Alexandria database"}, "values": {"refractive_index_at_long_wavelengths": 2.2, "electronic_permittivity": 4.85, "refractive_index_at_589_nm": 2.32, "refractive_index_at_589_nm_by_polarisation": {"at 36° from c": 2.1, "along b": 2.26, "at 17° from a": 2.57}, "birefringence_at_long_wavelengths": 0.362, "birefringence_at_589_nm": 0.474, "abbe_number": 13, "onset_of_direct_absorption_at_1_per_μm_eV": 3.02, "onset_above_band_gap_eV": 0.01, "onset_of_direct_absorption_at_10_per_μm_eV": 3.78, "direct_absorption_at_589_nm_per_μm": 0, "efficiency_of_an_ideal_solar_cell_0.5_μm_thick_by_direct_absorption_percent": 4.2}, "ground_state": {"method": "r²SCAN+rVV10", "program": "dft", "energy_above_hull_meV_per_atom": 7, "magnetic_order": "none"}, "notes_on_the_results": {"notes": ["Every transition is moved up by 0.54 eV, which makes the least direct gap 3.02 eV, as in HSE06. That is also its band gap.", "The transition across r²SCAN+rVV10's least direct gap, at the zone-boundary point k = (1, 0, −0.5), is allowed: its Kane energy 2|p|²/m is 3.39 eV, as a mean over polarisations.", "Some polarisation reaches 1 per μm at 3.02 eV, and at 3.96 eV all of them do, a spread of 0.94 eV. The first polarisation lies along a and the last at 38° from c, 72° apart.", "Up to 10 eV, the mean ε₂, smoothed by 0.1 eV, has peaks of 6.4 at 5.7 eV, 6.5 at 6.5 eV and 5.8 at 7.6 eV.", "Sunlight (AM1.5G) offers 1.8 mA/cm² above the band gap of 3.02 eV, of which a film 500 nm thick on a mirror, with no reflection at its front, absorbs 1.7. With only the radiative loss of a perfect absorber with that gap, a film's efficiency would be 4.2%.", "The remaining notes are on the crystal's structure and ground state.", "The crystal's relaxation began in space group P-1 with 6 atoms in the primitive cell, and ended within 0.03 Å of the higher symmetry of space group C2/m.", "The crystal lies 7 meV per atom above another structure of this formula, one from the Materials Project in space group P2_1/c, whose strongest bonds, judged by their lengths, form a three-dimensional network."]}, "run_times": {"this_property": ["HSE06 single point with band energies (6 atoms, 72 k-points, bands at 4 k-points): 7 s on 16 vCPUs (AMD EPYC).", "r²SCAN+rVV10 single point with independent-particle optics (6 atoms, 135 k-points, 55 bands, k·p interpolation between the k-points): 49 s on 4 vCPUs (Intel Xeon).", "r²SCAN+rVV10 single point with independent-particle optics (6 atoms, 135 k-points, 1 k-point for the optics, 11 empty bands): 22 s on 4 vCPUs (Intel Xeon).", "Together these used 6.6 vCPU-minutes."]}}